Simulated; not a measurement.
{"formula": "RbLiZnPo2", "space_group": "I-4m2", "property": "relaxed structure and formation energy", "method": {"name": "r²SCAN+rVV10", "program": "our DFT code", "known_error": "On compounds with a large volume per atom in our tests, it missed measured formation enthalpies by 0.06 eV per atom and volumes by 1.7% on average."}, "notes": ["A learned potential took the relaxation's first steps, and DFT finished it. No distortion of lower symmetry was looked for, except any that an order of spins or orbitals brings, so the crystal may be unstable against one.", "The values with spin–orbit coupling rest on a further run, with no atom moved. All the others leave it out. In our tests on six compounds, our DFT code and VASP differed by 0.01 eV per atom on average in the coupling's effect on the formation energy.", "The hull is built from a list of measured and predicted phases of these elements, in the same method. Most of those were relaxed by a learned potential and then loosely by DFT, which in a few left the potential's cell as it was.", "Without spin–orbit coupling, which lowers free atoms of Tl, Pb, Bi and Po, the cohesive energy is too high.", "The density takes Po's mass number as 209.", "Our list of phases has no other structure of this formula, so none was compared.", "Nearly all the compounds of Po from which the hull is built are copies of like elements' compounds, so a missing competing phase is likelier than usual.", "Polonium has no stable isotope, so this crystal is radioactive.", "Its two gaps alone don't show whether spin–orbit coupling has inverted the bands.", "Without spin–orbit coupling, the gap in r²SCAN+rVV10 of a compound of Pb, Bi or Po can be far wider than the real one, as it is in PbTe and Bi₂Te₃.", "With spin–orbit coupling a gap in r²SCAN+rVV10 is usually too narrow, unless the bands are inverted, so it needn't be nearer the real one than the gap without."], "structure": {"cell": {"a": 4.518, "c": 15.294}, "sites": [["Rb", "2a", 0, 0, 0], ["Li", "2c", 0, 0.5, 0.25], ["Zn", "2d", 0, 0.5, 0.75], ["Po", "4e", 0, 0, 0.3592]], "relaxed_in": "r²SCAN+rVV10", "before_relaxation": {"source": "a guess, made by putting other elements into another crystal's structure, with its cell estimated from like compounds, by learned potentials and a fit to DFT's volumes", "space_group": "I-4m2", "cell": {"a": 4.553, "c": 15.547}, "sites": [["Rb", "2a", 0, 0, 0], ["Li", "2c", 0, 0.5, 0.25], ["Zn", "2d", 0, 0.5, 0.75], ["Po", "4e", 0, 0, 0.3564]]}}, "values": {"formation_energy_eV_per_atom": -0.82, "energy_above_hull_meV_per_atom": 0, "cohesive_energy_eV_per_atom": 2.63, "band_gap_eV": 1.15, "gap_is_direct": false, "least_direct_gap_eV": 1.16, "density_g_per_cm3": 6.12, "volume_Å3_per_atom": 31.22, "magnetic_order": "none", "formation_energy_with_spin_orbit_eV_per_atom": -0.739, "band_gap_with_spin_orbit_eV": 0.48, "least_direct_gap_with_spin_orbit_eV": 0.48, "dimensions_of_bonding": 3, "is_polar": false, "nearest_neighbours_Å": {"Li–Po": 2.81, "Zn–Po": 2.81, "Rb–Po": 3.85}, "neighbours": {"Rb": "8 Po at 3.85 Å, 4 Li at 4.44 Å, 4 Zn at 4.44 Å and 4 Rb at 4.52 Å", "Li": "4 Po at 2.81 Å and 4 Zn at 3.19 Å", "Zn": "4 Po at 2.81 Å and 4 Li at 3.19 Å", "Po": "2 Li at 2.81 Å, 2 Zn at 2.81 Å and 4 Rb at 3.85 Å"}, "lowest_mixture_of_other_formulas": [{"formula": "Rb2Zn3Po4", "space_group": "Ibam", "share_of_atoms": 0.45, "formation_energy_eV_per_atom": -0.607, "structure_is_by_analogy": true}, {"formula": "Li2Po", "space_group": "Fm-3m", "share_of_atoms": 0.3, "formation_energy_eV_per_atom": -0.981, "structure_is_by_analogy": true}, {"formula": "Rb2ZnPo2", "space_group": "Ibam", "share_of_atoms": 0.25, "formation_energy_eV_per_atom": -0.857, "structure_is_by_analogy": true}], "energy_above_that_mixture_meV_per_atom": -39}, "notes_on_the_results": {"notes": ["The formation energy is relative to bcc Rb, bcc Li, hcp Zn and simple cubic Po.", "The relaxed crystal is itself among the listed phases, one built by analogy with a form of RbLiZnTe₂.", "No moments survive from a start with parallel spins.", "The band gap is indirect, from a point near k = (0.07, 0.07, 0) to Γ. At their nearest, the two edges' k-points lie 0.13 Å⁻¹ apart. The least direct gap lies at Γ. Here k is in the reciprocal axes of the conventional cell."]}, "run_times": {"relaxation_and_ground_state": ["The learned potential PET-MAD, first guess at the structure, which DFT may not use (5 atoms): 12 s on 4 vCPUs (AMD EPYC).", "Our DFT code, r²SCAN+rVV10 single point, 3 runs (5 atoms): from 14 s (36 k-points) to 39 s (75 k-points, spin-polarised) on 4 vCPUs (Intel Xeon), summing to 70 s.", "Our DFT code, r²SCAN+rVV10 relaxation (5 atoms, 75 k-points, 9 steps): 60 s on 4 vCPUs (AMD EPYC).", "Our DFT code, r²SCAN+rVV10 single point with band energies, 2 runs (5 atoms, 75 k-points): 11 s (bands at 17 k-points) and 16 s (bands at 55 k-points) on 4 vCPUs (AMD EPYC).", "Our DFT code, r²SCAN+rVV10+SOC single point with band energies (5 atoms, 36 k-points, bands at 10 k-points): 46 s on 4 vCPUs (Intel Xeon).", "Our DFT code, r²SCAN+rVV10+SOC single point with band energies (5 atoms, 36 k-points, with a search for the band edges over many further k-points): 39 s on 16 vCPUs (Intel Xeon).", "Together these used 25 vCPU-minutes."]}}